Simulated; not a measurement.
{"formula": "NiGa2TeO6", "space_group": "C2/c", "property": "orbital make-up of the electronic states", "method": {"name": "r²SCAN+U (U = 2.4 eV on Ni), with Löwdin's projections of the states", "program": "our DFT code", "known_error": "In our tests on eleven compounds of Cr to Ni, VASP's U, which acts on other orbitals than our DFT code's, gave the d states 1 to 9 points more of the valence edge, in one made the lowest empty state another band's, and moved the d states' centre up by up to 0.4 eV and the anion's p down by up to 0.6 in the five where those were compared, while another choice of orbitals often changes a share by 10 to 60% of itself."}, "notes": ["Our DFT code projects the states on free atoms' orbitals, made orthogonal by Löwdin's method, and our own script averages over energy, so counts and shares are approximate.", "A shell's centre is the mean energy of the middle 80% of its filled states, over all its element's atoms, and its marks are the means around their 10% and 90% points. Its count includes its share of the bonds, so a formally empty shell has one too.", "What a shell has below the lowest energy that is counted, as in the 2s bands of N, O and F, is left out, so its count can be short.", "Energies are from the valence-band top, and states are counted down to −12 eV, or −17 for Ga 4s and Te 5s. A shell may have gaps between its marks, so its centre is a mean and needn't be a level. Weight in a distant band can pull a mark far out, and the centre too.", "The U lowers the filled states of the shell that it acts on and raises the empty ones, so these figures depend on its size.", "The shares of the highest filled and the lowest empty state are means over any states that are degenerate with them. Those within 0.3 eV can differ, since a flatter band nearby can outweigh that state.", "The rest of the states lies in shells that aren't named, such as most elements' outer s, or in no orbital, as between the atoms. Most metals' empty p shells aren't projected on, so their neighbours' counts and shares take in part of that weight.", "These states are calculated without spin–orbit coupling, which would split Te 5p.", "The remaining notes are on the crystal's structure and ground state.", "In our tests on oxides of divalent Mn or Ni, the gap in r²SCAN with a U was mostly too narrow, by up to 1.8 eV.", "r²SCAN+U can choose the wrong magnetic order, or give one to a crystal that really has none."], "values": {"filled_shells": {"Ni 3d": {"electrons_per_atom": 8.2, "centre_eV": -3.15, "lower_mark_eV": -5.7, "upper_mark_eV": -1.5}, "Ga 4s": {"electrons_per_atom": 0.5, "centre_eV": -6.31, "lower_mark_eV": -8.0, "upper_mark_eV": -3.9}, "Ga 4p": {"electrons_per_atom": 0.8, "centre_eV": -4.21, "lower_mark_eV": -6.5, "upper_mark_eV": -2.0}, "Te 5s": {"electrons_per_atom": 1.5, "centre_eV": -8.65, "lower_mark_eV": -11.2, "upper_mark_eV": -0.3}, "Te 5p": {"electrons_per_atom": 1.8, "centre_eV": -5.04, "lower_mark_eV": -6.8, "upper_mark_eV": -1.5}, "O 2p": {"electrons_per_atom": 5.0, "centre_eV": -3.34, "lower_mark_eV": -6.4, "upper_mark_eV": -1.1}}, "shares_within_0.3_eV_of_the_valence_band_top_percent": {"O 2p": 70, "Te 5s": 13, "Te 5p": 8, "Ni 3d": 4, "Ga 4p": 1, "the rest": 3}, "shares_within_0.3_eV_of_the_conduction_band_bottom_percent": {"Ni 3d": 56, "Te 5p": 17, "O 2p": 10, "Ga 4s": 5, "Ga 4p": 2, "the rest": 10}, "shares_of_the_highest_filled_state_percent": {"O 2p": 68, "Te 5s": 13, "Te 5p": 8, "Ni 3d": 6, "Ga 4s": 1, "Ga 4p": 1, "the rest": 4}, "shares_of_the_lowest_empty_state_percent": {"Ni 3d": 44, "Te 5p": 22, "O 2p": 11, "Ga 4s": 8, "Ga 4p": 3, "the rest": 13}}, "structure": {"cell": {"a": 10.397, "b": 8.547, "c": 5.471, "beta": 102.75}, "sites": [["Ni", "4e", 0, 0.0897, 0.25], ["Ga", "8f", 0.2136, 0.4002, 0.2669], ["Te", "4e", 0, 0.7159, 0.25], ["O", "8f", 0.0991, 0.1067, 0.638], ["O", "8f", 0.1169, 0.2355, 0.1027], ["O", "8f", 0.1661, 0.4288, 0.5644]], "relaxed_in": "r²SCAN+U (U = 2.4 eV on Ni)", "starting_structure": "a calculated one from the Alexandria database"}, "ground_state": {"method": "r²SCAN+U", "program": "our DFT code", "energy_above_hull_meV_per_atom": 57, "magnetic_order": "antiferromagnetic"}, "run_times": {"this_property": ["Our DFT code, r²SCAN+U single point with density of states (40 atoms, 48 k-points, 441-point k-mesh for the density of states, spin-polarised): 4.3 min on 16 vCPUs (AMD EPYC)."]}}